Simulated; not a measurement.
{"material": "amorphous SiO₂/largely crystalline HfO₂ with an oxide layer of 75% Sc and 25% C", "family": "dipole layers between amorphous silica and largely crystalline hafnia", "design": {"dopant": "Sc", "codopant": "C", "share": 25}, "added_cations_1e14_per_cm2": {"C": 1.81, "Sc": 5.44}, "method": "Learned potentials made this structure. NEP89 quenched the two films, and PET-MAD relaxed them, and then, with every mass set to 25 u, melted the middle of the stack at 5000 K, held it at 3200 K for 4.5 ps, cooled it to 1400 K in 9 ps and then to 100 K, and relaxed it. r²SCAN at 500 eV (PAW, Γ point, dipole correction) then relaxed it for up to 12 steps, towards 0.12 eV/Å. Atoms tagged 0 stayed where the potentials put them, and those tagged 2 moved as one body. The undoped stacks' and crystalline oxides' values were calculated beforehand in the DFT code, with the same PAW files. A threshold shift is the vacuum step of a blank, which is the same stack with a layer of HfO₂, less this stack's. In trials with C alone, no chain of bonds joined the silica to the hafnia in 12 of 16 cells. The shift of such a cell is that of two separate faces with the oxide between them, and not of a bonded gate stack. About half of the carbon was free CO₂.", "check_against_measurements": "This method missed its check: for six elements, differences between mean shifts were 0.32 V off, where 0.25 was allowed and predicting no change gives 0.44. That supports a large change's direction, and not its size. The other quantities are unchecked. No measured shift was compared for C. Measured with Sc alone, in other stacks: −0.05 V for a whole film of its oxide, with fixed charge taken out (Adachi et al., ECS Transactions 11(4), 157, 2007).", "limits": "There is no silicon channel, gate metal or fixed charge, and the layer was put at the interface by hand. The potentials have no explicit long-range electrostatics. PET-MAD's energies favour large dipoles more than r²SCAN's do, so it probably exaggerates differences between layers. The slab's free faces can set its gap. The melt's height is fixed by an assumed volume for each oxide, which the added thickness mostly repeats.", "note": "This is one small glass. Its step scatters from glass to glass by 0.6 to 1.2 V, depending on the layer, so only the mean of many is a prediction. A state's shares are as the DFT code divides it among the atoms, and another division would give other shares.", "zero_of_the_shifts": "The blank only adds HfO₂ to HfO₂, which should shift nothing, yet its vacuum step lies 0.26 ± 0.05 V from that of the stack with no layer, for an unknown cause. So the zero of these shifts is unsure by about that much, and those from the blank were mostly more negative than the measured ones. This layer's mean shift is negative from the blank and positive from the stack with no layer, so the calculation doesn't show which way it moves a threshold.", "threshold_shift_of_all_cells_V": {"mean": -0.112, "standard_error": 0.085, "cells": 128, "mean_from_the_stack_with_no_layer": 0.152}, "r2SCAN": {"vacuum_step_hafnia_less_silica_eV": -1.943, "slab_gap_eV": 4.463, "highest_filled_state_shares": {"Si": 0.03, "O": 0.96, "Hf": 0.0, "Sc": 0.01, "C": 0.0}, "lowest_empty_state_shares": {"Si": 0.01, "O": 0.22, "Hf": 0.08, "Sc": 0.7, "C": 0.0}, "threshold_shift_V": 0.463, "largest_force_left_eV_per_angstrom": 0.038, "dopants": {"C": {"effective_coordination_number": 2.47, "oxygen_bond_angstrom": 1.22, "share_of_its_oxygens_on_Si": 0.2, "share_of_its_oxygens_on_Hf": 0.2}, "Sc": {"effective_coordination_number": 4.9, "oxygen_bond_angstrom": 2.06, "share_of_its_oxygens_on_Si": 0.28, "share_of_its_oxygens_on_Hf": 0.72}}, "Si_O_Si_bridges": 42, "oxygens_on_one_Si": 12, "O_O_bonds": 0}, "structure_from_the_learned_potentials": {"cell_angstrom": [10.5, 10.5, 29.0], "elements": "Si O Si O O O O O O Si O O Si O O O Si O O O Si O O O Si O O O O O Si O Si Si Si Si Si Si O O O O O Si Si O O O Si O O Si O Si Si O O Si O Si O O O O Si O O O O O Si O O Hf O O O O O O O O Hf Hf O Hf O O Hf O O O O O O O O O Hf Hf Hf Hf Hf Hf Hf O Hf O O O O O Hf Hf Hf Hf O O O Hf O O O Hf O O O Hf O O O O O Hf Hf O O O O Hf O Hf O O O O O O Sc O O C O O C Sc Sc O O Sc O Sc Sc O O", "tags": "001010011000010001111111000001010000111000110110110101100110010001101110211221221112112121212112221212111221111211212211222211222212122112121221111111111111111111111", "positions_angstrom": [[4.132, 8.754, 5.856], [2.688, 8.373, 5.155], [7.927, 9.813, 13.032], [7.721, 10.191, 6.218], [8.228, 8.287, 12.562], [3.812, 10.216, 6.464], [1.936, 1.716, 5.975], [3.947, 2.732, 10.172], [5.53, 9.562, 10.545], [5.612, 3.394, 6.568], [0.353, 2.418, 8.065], [10.269, 0.332, 6.571], [8.254, 7.881, 8.392], [9.479, 2.831, 10.251], [8.756, 3.938, 7.827], [3.432, 5.638, 8.275], [9.342, 2.672, 8.658], [1.469, 1.974, 10.439], [5.504, 4.343, 13.294], [6.253, 1.551, 9.923], [3.93, 9.177, 10.681], [6.125, 4.069, 10.7], [0.073, 2.121, 12.65], [0.79, 4.316, 11.433], [0.407, 1.832, 6.526], [3.043, 1.366, 8.244], [9.001, 9.326, 8.375], [4.945, 4.82, 6.145], [0.233, 7.231, 5.476], [1.419, 6.351, 9.926], [9.237, 6.753, 5.914], [3.461, 8.02, 9.634], [8.638, 3.799, 6.2], [2.546, 6.866, 8.9], [3.883, 5.871, 6.72], [1.753, 7.31, 6.002], [0.772, 5.922, 11.362], [5.678, 0.883, 13.903], [5.29, 1.046, 12.328], [9.83, 2.774, 5.699], [2.514, 5.866, 5.824], [5.71, 3.415, 8.172], [9.985, 8.078, 15.912], [0.139, 6.68, 16.372], [7.04, 8.724, 5.998], [4.444, 5.972, 14.416], [0.581, 9.425, 11.383], [8.46, 1.379, 8.18], [5.484, 2.965, 9.712], [6.564, 9.976, 13.931], [4.424, 7.41, 6.744], [8.271, 7.066, 11.46], [5.634, 8.903, 5.194], [5.811, 5.166, 11.83], [0.316, 2.797, 11.22], [9.16, 6.843, 7.537], [8.917, 5.226, 5.487], [2.884, 1.548, 9.829], [7.936, 7.463, 9.92], [3.354, 1.25, 6.676], [6.888, 8.104, 7.52], [9.732, 6.422, 11.46], [7.098, 3.296, 5.903], [4.581, 2.198, 6.164], [8.854, 0.055, 7.33], [3.611, 8.753, 12.196], [9.102, 10.325, 14.067], [1.863, 7.658, 7.621], [7.178, 6.018, 12.053], [4.521, 6.037, 11.557], [6.184, 0.451, 11.093], [8.114, 7.74, 5.252], [9.158, 1.509, 23.791], [3.836, 2.174, 16.259], [8.655, 9.797, 18.202], [6.349, 1.507, 23.841], [9.159, 5.011, 23.789], [7.994, 8.398, 20.197], [1.419, 3.258, 22.03], [3.914, 8.508, 23.792], [3.323, 8.596, 20.034], [5.219, 4.695, 19.544], [8.897, 9.892, 16.147], [10.453, 10.256, 23.418], [8.053, 5.03, 20.145], [3.912, 3.172, 19.731], [3.909, 1.514, 23.787], [9.527, 5.621, 15.716], [7.787, 1.509, 22.318], [1.691, 2.384, 15.608], [3.95, 6.757, 21.832], [0.077, 0.429, 16.387], [9.165, 8.51, 23.792], [5.208, 1.662, 19.761], [0.084, 4.961, 19.859], [3.906, 5.012, 23.793], [6.348, 5.007, 23.843], [3.944, 3.265, 21.832], [6.846, 5.066, 18.497], [5.203, 6.758, 23.418], [7.448, 2.854, 15.936], [2.538, 5.009, 22.316], [9.43, 3.212, 19.604], [6.994, 8.507, 18.395], [4.029, 6.692, 19.671], [6.669, 3.258, 22.029], [10.456, 6.758, 23.414], [0.204, 3.538, 17.711], [2.686, 1.516, 20.229], [8.125, 1.455, 20.151], [0.063, 1.427, 19.311], [9.195, 3.257, 21.835], [1.616, 5.085, 18.4], [9.554, 6.803, 19.724], [7.786, 5.009, 22.318], [3.894, 10.498, 19.529], [9.198, 10.257, 21.834], [1.1, 5.009, 23.84], [7.279, 8.492, 16.361], [9.65, 10.188, 19.861], [1.099, 1.507, 23.845], [6.356, 8.51, 23.844], [6.673, 10.257, 22.026], [5.199, 3.259, 23.416], [5.741, 6.979, 18.676], [6.885, 4.926, 16.39], [6.674, 6.76, 22.032], [5.206, 10.257, 23.416], [1.422, 10.259, 22.03], [3.949, 10.255, 21.835], [0.124, 8.5, 19.963], [9.199, 6.76, 21.832], [2.848, 3.395, 17.974], [2.542, 8.51, 22.318], [2.535, 1.509, 22.319], [3.119, 0.747, 17.689], [2.741, 4.98, 20.195], [1.425, 6.76, 22.024], [9.344, 2.81, 15.177], [10.449, 3.257, 23.418], [5.705, 9.982, 18.642], [7.791, 8.509, 22.319], [1.106, 8.507, 23.841], [2.96, 6.49, 18.126], [7.697, 0.998, 16.639], [4.407, 0.868, 14.895], [8.179, 6.659, 18.066], [7.692, 0.175, 11.674], [0.365, 3.984, 15.741], [4.229, 3.856, 15.046], [7.922, 3.263, 18.217], [4.702, 4.74, 14.275], [1.426, 10.218, 13.39], [0.241, 6.665, 18.003], [1.026, 9.817, 12.366], [1.202, 1.616, 17.607], [3.436, 6.966, 12.87], [3.159, 0.083, 10.43], [5.593, 2.504, 17.154], [6.783, 1.344, 18.535], [6.626, 2.126, 14.342], [0.126, 1.343, 14.422], [7.848, 6.612, 15.969], [1.434, 5.706, 16.097], [1.586, 6.496, 12.612]]}, "structure_after_r2SCAN": {"cell_angstrom": [10.5, 10.5, 29.0], "elements": "Si O Si O O O O O O Si O O Si O O O Si O O O Si O O O Si O O O O O Si O Si Si Si Si Si Si O O O O O Si Si O O O Si O O Si O Si Si O O Si O Si O O O O Si O O O O O Si O O Hf O O O O O O O O Hf Hf O Hf O O Hf O O O O O O O O O Hf Hf Hf Hf Hf Hf Hf O Hf O O O O O Hf Hf Hf Hf O O O Hf O O O Hf O O O Hf O O O O O Hf Hf O O O O Hf O Hf O O O O O O Sc O O C O O C Sc Sc O O Sc O Sc Sc O O", "tags": "001010011000010001111111000001010000111000110110110101100110010001101110211221221112112121212112221212111221111211212211222211222212122112121221111111111111111111111", "positions_angstrom": [[4.132, 8.754, 5.856], [2.688, 8.373, 5.155], [7.997, 9.649, 12.847], [7.721, 10.191, 6.218], [8.342, 8.121, 12.475], [3.812, 10.216, 6.464], [1.936, 1.716, 5.975], [4.031, 2.632, 10.204], [5.6, 9.462, 10.329], [5.612, 3.394, 6.568], [0.353, 2.418, 8.065], [10.269, 0.332, 6.571], [8.254, 7.881, 8.392], [9.535, 2.848, 10.248], [8.756, 3.938, 7.827], [3.432, 5.638, 8.275], [9.342, 2.672, 8.658], [1.519, 1.914, 10.398], [5.586, 4.198, 13.234], [6.331, 1.466, 9.783], [4.021, 9.119, 10.638], [6.231, 3.948, 10.674], [0.151, 2.007, 12.58], [0.94, 4.235, 11.48], [0.407, 1.832, 6.526], [3.043, 1.366, 8.244], [9.001, 9.326, 8.375], [4.945, 4.82, 6.145], [0.233, 7.231, 5.476], [1.409, 6.29, 9.88], [9.237, 6.753, 5.914], [3.467, 7.97, 9.645], [8.638, 3.799, 6.2], [2.546, 6.866, 8.9], [3.883, 5.871, 6.72], [1.753, 7.31, 6.002], [0.833, 5.838, 11.328], [5.732, 0.659, 13.699], [5.372, 0.869, 12.135], [9.83, 2.774, 5.699], [2.514, 5.866, 5.824], [5.71, 3.415, 8.172], [10.082, 7.787, 15.644], [0.226, 6.379, 16.088], [7.04, 8.724, 5.998], [4.465, 5.785, 14.345], [0.651, 9.14, 11.164], [8.46, 1.379, 8.18], [5.543, 2.88, 9.681], [6.632, 9.771, 13.733], [4.424, 7.41, 6.744], [8.326, 6.903, 11.395], [5.634, 8.903, 5.194], [5.863, 5.037, 11.788], [0.39, 2.748, 11.184], [9.16, 6.843, 7.537], [8.917, 5.226, 5.487], [2.942, 1.483, 9.833], [7.964, 7.377, 9.894], [3.354, 1.25, 6.676], [6.888, 8.104, 7.52], [9.757, 6.206, 11.406], [7.098, 3.296, 5.903], [4.581, 2.198, 6.164], [8.854, 0.055, 7.33], [3.832, 8.67, 12.165], [9.178, 10.148, 13.866], [1.863, 7.658, 7.621], [7.213, 5.906, 12.033], [4.556, 5.886, 11.523], [6.284, 0.32, 10.902], [8.114, 7.74, 5.252], [9.237, 1.163, 23.5], [3.912, 1.909, 16.032], [8.699, 9.476, 17.937], [6.428, 1.161, 23.55], [9.238, 4.665, 23.498], [8.054, 8.051, 19.907], [1.498, 2.912, 21.738], [3.994, 8.162, 23.501], [3.402, 8.25, 19.756], [5.292, 4.365, 19.272], [8.969, 9.59, 15.906], [10.532, 9.91, 23.127], [8.12, 4.696, 19.857], [4.01, 2.824, 19.449], [3.988, 1.168, 23.496], [9.613, 5.321, 15.433], [7.866, 1.162, 22.027], [1.773, 2.072, 15.383], [4.029, 6.411, 21.541], [0.152, 0.121, 16.189], [9.244, 8.164, 23.501], [5.287, 1.301, 19.526], [0.155, 4.644, 19.602], [3.985, 4.665, 23.502], [6.427, 4.661, 23.551], [4.023, 2.919, 21.541], [6.911, 4.746, 18.213], [5.282, 6.412, 23.127], [7.56, 2.568, 15.714], [2.617, 4.663, 22.025], [9.512, 2.895, 19.317], [7.055, 8.169, 18.1], [4.104, 6.345, 19.382], [6.748, 2.912, 21.738], [10.535, 6.412, 23.122], [0.285, 3.223, 17.451], [2.761, 1.18, 19.934], [8.2, 1.118, 19.867], [0.136, 1.11, 19.067], [9.274, 2.911, 21.544], [1.681, 4.758, 18.139], [9.612, 6.476, 19.432], [7.865, 4.662, 22.027], [3.973, 10.154, 19.235], [9.277, 9.911, 21.543], [1.179, 4.663, 23.548], [7.369, 8.17, 16.078], [9.718, 9.866, 19.576], [1.178, 1.161, 23.554], [6.434, 8.164, 23.552], [6.752, 9.911, 21.735], [5.278, 2.912, 23.125], [5.809, 6.638, 18.385], [6.966, 4.622, 16.116], [6.753, 6.414, 21.74], [5.285, 9.91, 23.125], [1.502, 9.913, 21.739], [4.028, 9.909, 21.544], [0.18, 8.175, 19.666], [9.278, 6.414, 21.541], [2.909, 3.061, 17.714], [2.621, 8.163, 22.027], [2.614, 1.163, 22.028], [3.212, 0.426, 17.425], [2.813, 4.634, 19.91], [1.504, 6.414, 21.733], [9.434, 2.511, 15.006], [10.528, 2.911, 23.127], [5.773, 9.643, 18.361], [7.87, 8.162, 22.028], [1.185, 8.161, 23.55], [3.027, 6.161, 17.848], [7.74, 0.682, 16.376], [4.45, 0.604, 14.661], [8.246, 6.331, 17.771], [7.784, -0.002, 11.482], [0.469, 3.685, 15.448], [4.254, 3.648, 14.909], [8.008, 2.942, 17.936], [4.744, 4.562, 14.187], [1.464, 9.918, 13.195], [0.299, 6.325, 17.721], [1.075, 9.521, 12.162], [1.296, 1.311, 17.383], [3.522, 6.892, 12.826], [3.21, 0.009, 10.424], [5.652, 2.228, 16.961], [6.848, 1.007, 18.274], [6.672, 1.898, 14.139], [0.238, 1.046, 14.246], [7.928, 6.296, 15.656], [1.517, 5.405, 15.812], [1.64, 6.531, 12.526]]}, "run_times": ["melt and quench of 2 cells with the learned potential PET-MAD, 64 runs (165 atoms): 2,082 to 5,912 s each on 4 vCPUs (AMD EPYC, Intel Xeon).", "r²SCAN relaxation, 128 runs (165 atoms): 123 to 1,053 s each on 16 vCPUs (AMD EPYC, Intel Xeon).", "HSE06 single point, 4 runs (165 atoms): 531 to 640 s each on 16 vCPUs (AMD EPYC, Intel Xeon)."]}